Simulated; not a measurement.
{"formula": "Bi2O3", "space_group": "P31c", "property": "electric field gradients and quadrupole couplings", "method": {"name": "r²SCAN", "program": "dft", "known_error": "In our tests on 74 crystals, 83 quadrupole couplings of various elements lay typically 10% from the measured ones, and within 25% four times in five, though small ones can be far off."}, "notes": ["The gradients are for atoms at rest. Vzz is the tensor's principal value of largest size. A coupling is the size of eQVzz/h, for the isotope's tabulated quadrupole moment Q (Stone, IAEA, INDC(NDS)-0833, 2021, and for Bi arXiv:2503.19488). A site's number counts its element's sites in the structure's order. The gradients are calculated with harder PAW data than usual, which can change the gradients at elements other than Bi by about a tenth.", "Spin–orbit coupling is left out, which can move the gradients at and beside Bi. In our tests it moved some heavy elements' by next to nothing, and Bi's in Bi₂Se₃ by over half.", "The remaining notes are on the crystal's structure and ground state.", "With spin–orbit coupling a gap in r²SCAN is usually too narrow, so it needn't be nearer the real one than the gap without."], "values": {"sites": {"Bi1": {"Vzz_1e21_V_per_m2": -61.4, "asymmetry": 0.0, "Vzz_axis": "along c", "isotope": "209Bi", "quadrupole_coupling_size_MHz": 627, "highest_NQR_line_MHz": 104}, "Bi2": {"Vzz_1e21_V_per_m2": -51.8, "asymmetry": 0.26, "Vzz_axis": "towards a neighbouring O", "isotope": "209Bi", "quadrupole_coupling_size_MHz": 529, "highest_NQR_line_MHz": 87.7}, "O1": {"Vzz_1e21_V_per_m2": 4.98, "asymmetry": 0.66, "isotope": "17O", "quadrupole_coupling_size_MHz": 3.08, "highest_NQR_line_MHz": 0.863}, "O2": {"Vzz_1e21_V_per_m2": -7.43, "asymmetry": 0.74, "isotope": "17O", "quadrupole_coupling_size_MHz": 4.6, "highest_NQR_line_MHz": 1.27}}}, "structure": {"cell": {"a": 7.804, "c": 6.087}, "sites": [["Bi", "2b", "1/3", "2/3", 0], ["Bi", "6c", 0.1434, 0.3412, 0.4978], ["O", "6c", 0.0807, 0.4921, 0.8006], ["O", "6c", 0.1159, 0.8669, 0.1175]], "relaxed_in": "r²SCAN", "starting_structure": "a calculated one from the Materials Project"}, "ground_state": {"method": "r²SCAN", "program": "dft", "energy_above_hull_meV_per_atom": 35, "magnetic_order": "none"}, "notes_on_the_results": {"notes": ["By Löwdin's projections, Bi1's p orbital along the axis of Vzz holds 0.76 electrons, and the two across it 0.54 each on average; Bi2's p orbital along the axis of Vzz holds 0.66 electrons, and the two across it 0.54 each on average. These counts move charge from anions to cations, so they compare only between sites with like neighbours, and to about 0.03 electron. They can explain a change of tens of percent in a gradient, but no smaller one.", "The remaining notes are on the crystal's structure and ground state.", "The crystal lies 35 meV per atom above another structure of this formula, a measured one (COD 1526458) in space group P2_1/c.", "Without spin–orbit coupling, a wide gap in r²SCAN of an oxide of Bi is typically within about 10% of the measured edge of absorption."]}, "run_times": {"this_property": ["r²SCAN single point with electric field gradients (20 atoms, 150 k-points, 800 eV cutoff): 36 s on 4 vCPUs (AMD EPYC).", "r²SCAN single point (20 atoms, 150 k-points): 19 s on 4 vCPUs (AMD EPYC).", "Together these used 3.7 vCPU-minutes."]}}